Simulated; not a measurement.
{"formula": "TmRu2Ge2", "space_group": "I4/mmm", "property": "electric field gradients and quadrupole couplings", "method": {"name": "r²SCAN", "program": "our DFT code", "known_error": "In our tests on 74 crystals, 83 quadrupole couplings of various elements lay typically 10% from the measured ones, and within 25% four times in five, though small ones can be far off."}, "notes": ["The gradients are for atoms at rest. Vzz is the tensor's principal value of largest size. A coupling is the size of eQVzz/h, for the isotope's tabulated quadrupole moment Q (Stone, IAEA, INDC(NDS)-0833, 2021).", "In our tests on five metals of lanthanides with 4f in the core, each relaxed in both codes, our DFT code's and VASP's gradients at atoms other than the lanthanide and Pt differed by up to a quarter, and small ones and their asymmetries by more.", "Any hyperfine field from the 4f moments of Tm is left out.", "The remaining notes are on the crystal's structure and ground state.", "Tm is calculated as trivalent, with its 4f electrons held in the core, so their moment and levels are left out. Its PAW file is pslibrary's, regenerated with an added f projector that was set by agreement with VASP."], "caution": "Some of these results are doubtful; see the notes after them.", "structure": {"cell": {"a": 4.226, "c": 9.698}, "sites": [["Tm", "2a", 0, 0, 0], ["Ru", "4d", 0, 0.5, 0.25], ["Ge", "4e", 0, 0, 0.3701]], "relaxed_in": "r²SCAN", "starting_structure": "a calculated one from the Materials Project"}, "values": {"sites": {"Tm": {"Vzz_1e21_V_per_m2": null}, "Ru": {"Vzz_1e21_V_per_m2": 4.51, "asymmetry": 0.0, "isotope": "101Ru", "quadrupole_coupling_size_MHz": 50.1, "highest_NQR_line_MHz": 15.0}, "Ge": {"Vzz_1e21_V_per_m2": 6.11, "asymmetry": 0.0, "Vzz_axis": "along c (towards a neighbouring Ge)", "isotope": "73Ge", "quadrupole_coupling_size_MHz": 29.0, "highest_NQR_line_MHz": 4.83}}}, "ground_state": {"method": "r²SCAN", "program": "our DFT code", "energy_above_hull_meV_per_atom": 0, "magnetic_order_without_4f_moments": "none"}, "notes_on_the_results": {"notes": ["In 10²¹ V/m², Vzz comes out as −20.3 (asymmetry 0.00) at Tm. That isn't given as a value, since the 4f electrons are frozen as a round shell, which leaves out their own gradient.", "By Löwdin's projections, Ge's p orbital along the axis of Vzz holds 0.91 electrons, and the two across it 1.01 each on average. These counts move charge from anions to cations, so they compare only between sites with like neighbours, and to about 0.03 electron. In our tests an imbalance of under 0.2 electron followed the gradient poorly.", "At Ru, a coarser mesh of k-points may change the gradient by up to a quarter, or by 0.04 × 10²¹ V/m² where it is small."]}, "run_times": {"this_property": ["Our DFT code, r²SCAN single point with electric field gradients, 2 runs (5 atoms): 14 s (2,025 k-points) and 31 s (4,800 k-points) on 4 vCPUs (AMD EPYC).", "Our DFT code, r²SCAN single point (5 atoms, 1,125 k-points): 13 s on 4 vCPUs (AMD EPYC).", "Together these used 3.9 vCPU-minutes."]}}